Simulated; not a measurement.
{"material": "amorphous Ti₀.₆Si₀.₄O₂ on InGaAs₂", "family": "amorphous insulators on silicon, germanium and other cubic channels", "design": {"channel": "InGaAs2", "host": "Ti", "guest": "Si", "share": 0.4, "nitrogen": 0}, "what": "one cell of amorphous Ti₀.₆Si₀.₄O₂", "formula": "Ti21O70Si14", "method": "Quenched from the melt with the learned potential PET-MAD, which also gave the vibrations, and relaxed with its cell in r²SCAN (our DFT code). The gap with vibrations is from one snapshot, so its difference from the gap at rest is noisy. A gap is at Γ. It passes over one filled level for every 20 anions, and up to as many empty ones that are spread over fewer than ten atoms. The optical permittivity is from r²SCAN in VASP.", "check_against_measurements": {"summary": "This method failed its check, against internal photoemission from one group on 12 channels and photoemission from seven groups on silicon. Between channels, a change in the insulator's conduction edge over the channel's valence edge was 0.68 eV off (root mean square), where 0.5 was allowed and predicting no change gives 0.70. A change of insulator was 0.69 eV off for electrons, against 0.64, and 0.87 for holes, against 0.92. Without silica, both were about twice as far off as predicting no change. Against internal photoemission, the conduction edges of insulators other than silica lay 0.5 eV too low on silicon, on average, and 0.5 eV too high on germanium. Barriers for holes were 0.7 eV too high on average, and Al₂O₃'s and HfO₂'s on silicon 0.9 to 2.3 eV too high. Nine of the alloy channels weren't compared, SiGe among them. The channel's gap, which the barrier for electrons subtracts, is unchecked, as are the density, the permittivity and the bonds.", "properties": {}}, "caveats": ["By our own rule, a cell is partly crystallised if its cations' strongest Bragg peak is over half a perfect crystal's. Glassy ones have 0.15 to 0.4 of it, and some lie between.", "The hybrid's gaps of these glasses can miss those of real films by about 2 eV either way. Silica's is 9.9 eV against a measured 8.9 (Afanas'ev and Stesmans, 2000)."], "quench_ps": 13.8, "partly_crystallised": false, "density_g_cm3": 2.877, "optical_permittivity_zz": 3.522, "gap_ev": {"r2scan": 3.661, "hse06": 4.931, "dielectric_dependent_pbe0": 6.05, "dielectric_dependent_pbe0_with_vibrations": 5.577}, "cations": {"Si": {"anions_around": 4.0, "median_bond_angstrom": 1.624}, "Ti": {"anions_around": 5.095, "median_bond_angstrom": 1.866}}, "largest_force_left_ev_angstrom": 0.05, "structure_from_learned_potential": {"lattice_angstrom": [[11.425, 0.0, 0.0], [0.0, 11.425, 0.0], [0.0, 0.0, 11.425]], "sites_fractional": [["O", 0.6398, 0.3889, 0.5644], ["O", 0.2786, 0.1608, 0.6188], ["O", 0.6568, 0.738, 0.7787], ["O", 0.1533, 0.6199, 0.0322], ["O", 0.6948, 0.6286, 0.5525], ["O", 0.871, 0.3761, 0.3904], ["O", 0.6267, 0.7371, 0.0738], ["Ti", 0.9043, 0.2484, 0.2998], ["Ti", 0.642, 0.8138, 0.9391], ["O", 0.3992, 0.1246, 0.8552], ["Ti", 0.9656, 0.5191, 0.7842], ["O", 0.023, 0.9414, 0.2722], ["O", 0.3733, 0.7722, 0.0233], ["Ti", 0.73, 0.6064, 0.3846], ["Ti", 0.9571, 0.5713, 0.2781], ["O", 0.2703, 0.4343, 0.739], ["Si", 0.9783, 0.1542, 0.5305], ["O", 0.3148, 0.1416, 0.3832], ["O", 0.9911, 0.2233, 0.0141], ["O", 0.6389, 0.476, 0.3543], ["Si", 0.9181, 0.9703, 0.1814], ["Si", 0.3516, 0.8144, 0.8894], ["Ti", 0.7947, 0.0798, 0.7347], ["O", 0.0199, 0.7091, 0.2381], ["O", 0.7893, 0.3008, 0.1707], ["O", 0.2123, 0.8226, 0.2046], ["Ti", 0.4047, 0.252, 0.3039], ["O", 0.8071, 0.5405, 0.8596], ["O", 0.6105, 0.9607, 0.9916], ["O", 0.0345, 0.4462, 0.9146], ["Si", 0.8975, 0.9323, 0.9308], ["O", 0.6505, 0.1833, 0.0427], ["O", 0.0673, 0.4803, 0.6496], ["O", 0.3335, 0.5861, 0.1908], ["Ti", 0.8362, 0.2041, 0.0305], ["O", 0.5343, 0.1816, 0.2303], ["Si", 0.2433, 0.0912, 0.4968], ["O", 0.2702, 0.3608, 0.2697], ["O", 0.3086, 0.6872, 0.5634], ["Si", 0.0946, 0.8199, 0.2838], ["O", 0.7996, 0.8328, 0.9401], ["O", 0.2088, 0.1455, 0.9761], ["O", 0.4739, 0.3265, 0.4195], ["Ti", 0.9463, 0.4541, 0.5155], ["Ti", 0.4148, 0.1345, 0.6999], ["Si", 0.555, 0.4357, 0.4604], ["Si", 0.4429, 0.6468, 0.5849], ["O", 0.7053, 0.9572, 0.7044], ["O", 0.2089, 0.3407, 0.4909], ["O", 0.9987, 0.2911, 0.5677], ["Ti", 0.6658, 0.8159, 0.2109], ["O", 0.5676, 0.9396, 0.2201], ["Ti", 0.5648, 0.8691, 0.6926], ["Ti", 0.7575, 0.643, 0.6895], ["O", 0.0775, 0.4831, 0.3824], ["O", 0.383, 0.5015, 0.963], ["O", 0.8085, 0.8849, 0.2059], ["O", 0.8072, 0.5986, 0.2421], ["O", 0.8782, 0.1067, 0.1812], ["O", 0.6481, 0.736, 0.3444], ["O", 0.4811, 0.845, 0.836], ["O", 0.8886, 0.1458, 0.4201], ["Ti", 0.2642, 0.7046, 0.1137], ["Si", 0.0893, 0.4936, 0.0392], ["O", 0.0161, 0.6631, 0.8094], ["O", 0.8107, 0.3152, 0.9192], ["O", 0.7154, 0.2113, 0.7017], ["O", 0.4858, 0.0043, 0.652], ["O", 0.4716, 0.5452, 0.4918], ["O", 0.1025, 0.8145, 0.6557], ["Si", 0.6243, 0.3195, 0.6857], ["Ti", 0.2125, 0.8125, 0.5442], ["O", 0.494, 0.2673, 0.6815], ["O", 0.2899, 0.7054, 0.8236], ["O", 0.102, 0.0966, 0.4919], ["O", 0.8587, 0.4986, 0.6534], ["O", 0.8726, 0.7522, 0.6669], ["O", 0.8398, 0.0639, 0.9006], ["Ti", 0.3422, 0.4492, 0.1117], ["O", 0.465, 0.3674, 0.1633], ["O", 0.2761, 0.935, 0.8962], ["Ti", 0.5476, 0.0511, 0.11], ["O", 0.0618, 0.2707, 0.3036], ["Ti", 0.164, 0.3494, 0.6481], ["O", 0.92, 0.0829, 0.6393], ["O", 0.9699, 0.9444, 0.0504], ["O", 0.8953, 0.5928, 0.4413], ["O", 0.5144, 0.7709, 0.5809], ["O", 0.0024, 0.4823, 0.1472], ["Ti", 0.6281, 0.3116, 0.1335], ["Si", 0.3178, 0.0607, 0.9516], ["Ti", 0.1192, 0.2693, 0.9361], ["Si", 0.1567, 0.3647, 0.3598], ["O", 0.3936, 0.0492, 0.0706], ["Si", 0.9919, 0.7851, 0.736], ["O", 0.6369, 0.4087, 0.7942], ["O", 0.1273, 0.792, 0.4168], ["O", 0.1926, 0.3896, 0.0444], ["O", 0.6496, 0.4304, 0.0239], ["O", 0.1122, 0.2625, 0.7799], ["Si", 0.7257, 0.4293, 0.9035], ["O", 0.4622, 0.5862, 0.7136], ["Ti", 0.3462, 0.5508, 0.8147], ["O", 0.278, 0.9546, 0.5187], ["O", 0.9798, 0.8971, 0.822]]}, "structure_after_r2scan": {"lattice_angstrom": [[11.76, -0.05, 0.3], [-0.05, 11.281, -0.301], [0.3, -0.301, 10.973]], "sites_fractional": [["O", 0.632, 0.393, 0.5502], ["O", 0.2833, 0.1583, 0.6161], ["O", 0.6913, 0.7545, 0.7224], ["O", 0.1703, 0.6184, 0.042], ["O", 0.7166, 0.6859, 0.4752], ["O", 0.8728, 0.3858, 0.4023], ["O", 0.6482, 0.7183, 0.0139], ["Ti", 0.9014, 0.2449, 0.3143], ["Ti", 0.6738, 0.815, 0.898], ["O", 0.3804, 0.1455, 0.8621], ["Ti", 0.9501, 0.5369, 0.8068], ["O", 0.0003, 0.9308, 0.2914], ["O", 0.3868, 0.778, 0.0375], ["Ti", 0.6707, 0.6068, 0.3368], ["Ti", 0.9498, 0.5628, 0.2913], ["O", 0.258, 0.4437, 0.7359], ["Si", 0.9701, 0.156, 0.5532], ["O", 0.2933, 0.1373, 0.3734], ["O", 0.9792, 0.2418, 0.0191], ["O", 0.6236, 0.4261, 0.3149], ["Si", 0.909, 0.9567, 0.1905], ["Si", 0.3748, 0.8125, 0.8973], ["Ti", 0.7804, 0.1164, 0.7693], ["O", 0.0038, 0.7024, 0.242], ["O", 0.7928, 0.297, 0.1872], ["O", 0.1993, 0.817, 0.2205], ["Ti", 0.3851, 0.2522, 0.307], ["O", 0.8224, 0.5005, 0.9032], ["O", 0.6273, 0.9383, 0.0214], ["O", 0.0461, 0.4623, 0.9094], ["Si", 0.9172, 0.9353, 0.9299], ["O", 0.6572, 0.1693, 0.0728], ["O", 0.052, 0.4893, 0.6652], ["O", 0.3393, 0.5808, 0.1966], ["Ti", 0.8323, 0.1949, 0.0504], ["O", 0.5268, 0.1855, 0.2569], ["Si", 0.2315, 0.0863, 0.4979], ["O", 0.2596, 0.3571, 0.267], ["O", 0.3251, 0.677, 0.523], ["Si", 0.0766, 0.8122, 0.2966], ["O", 0.8248, 0.8316, 0.9134], ["O", 0.1966, 0.127, 0.9998], ["O", 0.4381, 0.3388, 0.4356], ["Ti", 0.9454, 0.4685, 0.5301], ["Ti", 0.411, 0.1471, 0.7003], ["Si", 0.5488, 0.422, 0.444], ["Si", 0.4526, 0.6513, 0.5619], ["O", 0.6903, 0.984, 0.7579], ["O", 0.1932, 0.335, 0.4958], ["O", 0.9884, 0.2963, 0.5908], ["Ti", 0.6517, 0.829, 0.1579], ["O", 0.5607, 0.9449, 0.2392], ["Ti", 0.5719, 0.8871, 0.6856], ["Ti", 0.8025, 0.6868, 0.6073], ["O", 0.0749, 0.4826, 0.3892], ["O", 0.3915, 0.4895, 0.9545], ["O", 0.7945, 0.8756, 0.2008], ["O", 0.8024, 0.5763, 0.2538], ["O", 0.8754, 0.0972, 0.1907], ["O", 0.5991, 0.7086, 0.2545], ["O", 0.5021, 0.841, 0.8334], ["O", 0.8868, 0.1458, 0.4387], ["Ti", 0.2756, 0.7037, 0.1269], ["Si", 0.0985, 0.4947, 0.0394], ["O", 0.9933, 0.6874, 0.8219], ["O", 0.7825, 0.2656, 0.8958], ["O", 0.7012, 0.2136, 0.6759], ["O", 0.4912, 0.0168, 0.65], ["O", 0.5178, 0.5647, 0.4533], ["O", 0.1442, 0.7931, 0.6755], ["Si", 0.6182, 0.3266, 0.6779], ["Ti", 0.2209, 0.799, 0.5318], ["O", 0.4867, 0.2851, 0.6885], ["O", 0.316, 0.7002, 0.8277], ["O", 0.0933, 0.0951, 0.5142], ["O", 0.8456, 0.5382, 0.6649], ["O", 0.9174, 0.7945, 0.6367], ["O", 0.849, 0.0607, 0.9256], ["Ti", 0.3428, 0.441, 0.1058], ["O", 0.4515, 0.3463, 0.155], ["O", 0.2995, 0.9319, 0.8986], ["Ti", 0.546, 0.0526, 0.1288], ["O", 0.0551, 0.2632, 0.3057], ["Ti", 0.1455, 0.3549, 0.6587], ["O", 0.9052, 0.0936, 0.6686], ["O", 0.9755, 0.9289, 0.0585], ["O", 0.9197, 0.6097, 0.4668], ["O", 0.5141, 0.7795, 0.5754], ["O", 0.012, 0.4778, 0.1536], ["Ti", 0.6237, 0.3121, 0.1654], ["Si", 0.3175, 0.064, 0.963], ["Ti", 0.1193, 0.2527, 0.9485], ["Si", 0.1465, 0.3603, 0.3617], ["O", 0.3995, 0.0598, 0.0767], ["Si", 0.016, 0.7998, 0.7342], ["O", 0.6437, 0.4137, 0.7948], ["O", 0.1057, 0.7835, 0.4334], ["O", 0.1949, 0.385, 0.0373], ["O", 0.6501, 0.4061, 0.0376], ["O", 0.1209, 0.2508, 0.7867], ["Si", 0.7247, 0.4001, 0.9082], ["O", 0.4626, 0.5717, 0.68], ["Ti", 0.3574, 0.5426, 0.8043], ["O", 0.2692, 0.9486, 0.5051], ["O", 0.0127, 0.9212, 0.8201]]}, "run_times": ["r²SCAN and HSE06 on the channel's crystal in our DFT code (8 atoms): 279 s on 16 vCPUs (AMD EPYC).", "melt, quench and vibrations of the glass with PET-MAD, 6 runs (105 atoms): 3,016 to 3,149 s each on 4 vCPUs (AMD EPYC).", "r²SCAN relaxation of the glass in our DFT code, 6 runs (105 atoms): 225 to 812 s each on 16 vCPUs (AMD EPYC, Intel Xeon).", "levels of the glass in our DFT code, once with HSE06 and twice with dielectric-dependent PBE0, 6 runs (105 atoms): 251 to 456 s each on 16 vCPUs (AMD EPYC, Intel Xeon).", "melt and quench of the insulator on the channel with PET-MAD, 10 runs (250 atoms): 1,207 to 1,949 s each on 16 vCPUs (AMD EPYC).", "r²SCAN relaxation of the stack in our DFT code, 10 runs (250 atoms): 204 to 811 s each on 16 vCPUs (AMD EPYC, Intel Xeon)."]}